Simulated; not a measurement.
{"formula": "Ti5Se8", "space_group": "C2/m", "property": "relaxed structure and formation energy", "method": {"name": "r²SCAN", "program": "dft", "known_error": "On compounds other than oxides and halides in our tests, it missed measured formation enthalpies by 0.06 eV per atom and volumes by 1.6% on average. Its competing phases and elements may have used any of our builds. Put on one zero, their energies agreed within 0.13 meV per atom in nine of ten, but about one magnetic run in fifty ended in another state."}, "notes": ["A learned potential took the relaxation's first steps, and DFT finished it. No distortion of lower symmetry was looked for, except any that an order of spins or orbitals brings, so the crystal may be unstable against one.", "The hull is built from a list of measured and predicted phases of these elements, in the same method. Most of those were relaxed by a learned potential and then loosely by DFT, which in a few left the potential's cell as it was.", "In our tests the cohesive energies of 22 transition metals missed by 0.4 eV per atom on average, and a compound carries its elements' errors in proportion.", "The states at the Fermi level are averaged over about 0.1 eV.", "A label such as Ti1 counts that element's sites, in the structure's order.", "The formation energy is relative to ω-Ti (lower in r²SCAN than its usual form) and trigonal Se.", "Our list of phases has no other structure of this formula, so none was compared.", "Without a U, r²SCAN can turn an insulating sulfide or selenide with moments into a metal, as r²SCAN did GaV₄S₈ in our tests, though most such metals had no gap in HSE06 either.", "r²SCAN can give a metal moments that are too large, or that the real one lacks, and can choose the wrong order."], "structure": {"cell": {"a": 11.985, "b": 7.278, "c": 8.583, "beta": 133.26}, "sites": [["Ti", "2a", 0, 0, 0], ["Ti", "4h", 0, 0.2788, 0.5], ["Ti", "4i", 0.2522, 0, 0.0124], ["Se", "4i", 0.035, 0, 0.3329], ["Se", "4i", 0.4571, 0, 0.6769], ["Se", "8j", 0.2079, 0.2511, 0.1724]], "relaxed_in": "r²SCAN", "before_relaxation": {"source": "a calculated one, made by putting other elements into a structure from the Materials Project or the Crystallography Open Database and relaxing it with the learned potential PET-OMat", "space_group": "C2/m", "cell": {"a": 12.173, "b": 7.259, "c": 8.653, "beta": 134.02}, "sites": [["Ti", "2a", 0, 0, 0], ["Ti", "4h", 0, 0.2688, 0.5], ["Ti", "4i", 0.2525, 0, 0.0112], ["Se", "4i", 0.0391, 0, 0.3347], ["Se", "4i", 0.457, 0, 0.6699], ["Se", "8j", 0.2066, 0.2527, 0.1704]]}}, "values": {"formation_energy_eV_per_atom": -1.354, "energy_above_hull_meV_per_atom": 0, "cohesive_energy_eV_per_atom": 4.71, "band_gap_eV": 0.0, "states_at_fermi_level_per_eV_per_atom": 0.4, "unenhanced_sommerfeld_coefficient_mJ_per_K2_per_mol_of_atoms": 0.93, "density_g_per_cm3": 5.31, "volume_Å3_per_atom": 20.97, "magnetic_order": "antiferromagnetic", "kind_of_order_is_decided_in_this_method": true, "net_moment_μB_per_formula_unit": 0.0, "dimensions_of_bonding": 3, "is_polar": false, "nearest_neighbours_Å": {"Ti–Se": 2.5}, "neighbours": {"Ti1": "6 Se at 2.59 Å and 2 Ti at 2.95 Å [TiSe₆ octahedron]", "Ti2": "6 Se (2 at 2.50, 2 at 2.59 and 2 at 2.68 Å) and 1 Ti at 3.22 Å [TiSe₆ octahedron, angles 82 to 100°]", "Ti3": "6 Se (3 at 2.55, 1 at 2.58 and 2 at 2.66 Å) and 1 Ti at 2.95 Å [TiSe₆ octahedron, angles 86 to 94°]", "Se1": "4 Ti (1 at 2.58, 1 at 2.59 and 2 at 2.68 Å)", "Se2": "3 Ti (2 at 2.50 and 1 at 2.55 Å)", "Se3": "4 Ti (1 at 2.55, 2 at 2.59 and 1 at 2.66 Å)"}, "lowest_mixture_of_other_formulas": [{"formula": "Ti2Se3", "space_group": "P2_1/m", "share_of_atoms": 0.684, "formation_energy_eV_per_atom": -1.359, "structure_is_from": "OQMD"}, {"formula": "Ti13Se24", "space_group": "P-1", "share_of_atoms": 0.316, "formation_energy_eV_per_atom": -1.317, "structure_is_by_analogy": true}], "energy_above_that_mixture_meV_per_atom": -8}, "notes_on_the_results": {"notes": ["Through its 6 Se, Ti1 shares faces with 2 Ti, and corners with 12 Ti (Ti–Se–Ti 128 to 130°). Through its 6 Se, Ti2 shares edges with 6 Ti, and corners with 4 Ti (Ti–Se–Ti 128 to 129°). Through its 6 Se, Ti3 shares a face with 1 Ti, edges with 6 Ti, and corners with 2 Ti (Ti–Se–Ti 130°)."]}, "run_times": {"relaxation_and_ground_state": ["The learned potential PET-MAD, first guess at the structure, which DFT may not use (13 atoms): 14 s on 4 vCPUs (Intel Xeon).", "r²SCAN single point, 2 runs (13 atoms, spin-polarised): 27 s (32 k-points) and 63 s (7×7×7 k-mesh) on 4 vCPUs.", "r²SCAN single point, 9 runs: from 6 s (13 atoms, 180 k-points, light settings) to 44 s (26 atoms, 90 k-points, spin-polarised, light settings) on 16 vCPUs (AMD EPYC), summing to 3.2 min.", "r²SCAN single point (13 atoms, 360 k-points, spin-polarised): 4 s on one H100 GPU.", "r²SCAN relaxation (13 atoms, 144 k-points, spin-polarised, 8 steps): 2.2 min on 4 vCPUs (Intel Xeon).", "r²SCAN single point, 5 runs (spin-polarised, light settings): from 97 s (26 atoms, 90 k-points) to 3.7 min (26 atoms, 96 k-points) on 16 vCPUs (AMD EPYC), summing to 12 min.", "r²SCAN single point with band energies (26 atoms, 180 k-points, bands at 265 k-points, spin-polarised): 2.3 min on 16 vCPUs (AMD EPYC).", "Together these used 4.9 vCPU-hours and 4 s of an H100."]}}